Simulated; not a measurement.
{"formula": "Sc2NpPuO8", "space_group": "Cmmm", "property": "magnetic ground state among collinear orders", "method": {"name": "r²SCAN+U (U = 1 eV on Np and 1 eV on Pu)", "program": "dft", "known_error": "Our tests don't give its error for the magnetic order of a compound of Np or Pu, and it can choose the wrong order, or give one to a crystal that really has none."}, "notes": ["The moments are spins alone, and a site's is that within a sphere whose radius is about 0.4 of its atom's shortest bond.", "A label such as O1 counts that element's sites, in the structure's order.", "The values with spin–orbit coupling rest on a further run, with no atom moved and the spins started along c. All the others leave it out. A small change in an actinide's spin doesn't show that the coupling matters little.", "The moments on neptunium and plutonium are the spins alone, without the orbital moment, which opposes the spin and is usually as large or larger. The real moments on neptunium and plutonium, and their order, may be quite different, or they may vanish.", "With spin–orbit coupling a gap in r²SCAN+U is usually too narrow, so it needn't be nearer the real one than the gap without."], "caution": "Some of these results are doubtful; see the notes after them.", "values": {"magnetic_order": "ferromagnetic", "kind_of_order_is_decided_in_this_method": false, "net_moment_μB_per_formula_unit": 5.0, "magnetisation_T": 0.36, "site_moments_μB": {"Np": 1.11, "Pu": 3.47, "O1": -0.06, "O2": -0.05, "O3": -0.06}, "with_spin_orbit": {"sizes_of_spin_moments_μB": {"Np": 1.03, "Pu": 3.3}, "net_spin_moment_μB_per_formula_unit": 4.79}, "without_it_on_the_same_k_points": {"sizes_of_spin_moments_μB": {"Np": 1.11, "Pu": 3.47}, "net_spin_moment_μB_per_formula_unit": 5.0}, "list_of_orders": [{"order": "spins opposed in none of the Np–Pu pairs at 3.42 Å, half of the Np–Np pairs at 4.84 Å and all at 6.87 Å", "energy_meV_per_magnetic_atom": -0.1}, {"order": "parallel spins", "energy_meV_per_magnetic_atom": 0}, {"order": "spins opposed in none of the Np–Pu pairs at 3.42 Å, all of the Np–Np pairs at 4.84 Å and none at 6.87 Å", "energy_meV_per_magnetic_atom": 1.1}, {"order": "spins opposed in all of the Np–Pu pairs at 3.42 Å, all of the Np–Np pairs at 4.84 Å and none at 6.87 Å", "energy_meV_per_magnetic_atom": 20}, {"order": "Np opposed to Pu (spins opposed in all of the Np–Pu pairs at 3.42 Å, none of the Np–Np pairs at 4.84 Å and none at 6.87 Å)", "energy_meV_per_magnetic_atom": 22}]}, "structure": {"cell": {"a": 6.814, "b": 6.872, "c": 6.842}, "sites": [["Sc", "4k", 0, 0, 0.2558], ["Np", "2b", 0.5, 0, 0], ["Pu", "2c", 0.5, 0, 0.5], ["O", "4g", 0.2014, 0, 0], ["O", "4h", 0.1856, 0, 0.5], ["O", "8n", 0, 0.3049, 0.2341]], "relaxed_in": "r²SCAN+U (U = 1 eV on Np and 1 eV on Pu)", "starting_structure": "a calculated one from the Alexandria database"}, "ground_state": {"method": "r²SCAN+U", "program": "dft", "energy_above_hull_meV_per_atom": 72}, "notes_on_the_results": {"notes": ["By their coarse meshes of k-points, the list's energies can be several meV off.", "The magnetic order is undecided, since the lowest states are too close to rank with confidence. One of them has opposed spins and no net moment, and the values are for another.", "No state is clearly lower than this one, of those found from ten collinear starts. The list's distances and energies, per Np or Pu atom, are from rougher runs with fewer k-points, on the structure relaxed from parallel spins. With the full k-points, and relaxed only where that promised a gain, the best other state lies 0.1 meV per Np or Pu atom lower. That is so slight that parallel spins are shown by convention. The gap depends on the order: in r²SCAN+U and on the same k-points, another state, with opposed spins and no net moment, has a gap that is 0.13 eV wider. The list leaves out further states, from +10.1 up.", "The electrons with a U may settle in several states, and this is the lowest that a search found in this cell. A run that starts from free atoms' orbitals, with high parallel spins, ends instead in another insulating state. That lies 11 meV per atom above the lowest state that a search of the orbitals finds, with both on a starting guess that a learned potential had relaxed and DFT hadn't."]}}